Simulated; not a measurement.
{"formula": "V3Zn2", "space_group": "I4/mmm", "property": "surface energy and work function", "of": {"face": "(0 0 1)", "terminations": ["V, with V at 2.14 Å beneath it as cut", "Zn, with V at 2.07 Å and Zn at 4.14 Å beneath it as cut"]}, "method": {"name": "r²SCAN on a slab", "program": "dft", "known_error": "In our r²SCAN tests on four faces of Fe and Ni, work functions were 0.25 to 1.0 eV too low, and Fe's mean surface energy matched measurement; other magnets' are untested."}, "notes": ["The slab was started in the crystal's magnetic order, and no other was tried at the face.", "The surface stress is rough: in our test on one face of a metal, it went from 0.8 to 1.9 N/m with the mesh and the thickness.", "The moments are sizes, for each element's outermost atoms, however deep those lie. Each is within a sphere whose radius is about 0.4 of its atom's shortest bond, so a change in that bond at the face changes the value by that alone.", "The cut breaks 61.2 V–Zn (2.74 to 2.80 Å) bonds per nm², for the two new faces together.", "The slab's two sides differ, so its energy and stress are their means, and any pair of numbers is in the order of the terminations.", "The slab is bare and stoichiometric. A learned potential (PET-OMat) chose its cut and starting positions, from which r²SCAN relaxed it, with its middle held. A reconstruction may have been missed, and no other thickness was tried.", "The remaining notes are on the crystal's structure and ground state.", "r²SCAN can give a metal moments that are too large, or that the real one lacks, and can choose the wrong order."], "caution": "The crystal's structure or ground state is in some doubt; see the notes after the results.", "structure": {"cell": {"a": 2.559, "c": 20.95}, "sites": [["V", "2a", 0, 0, 0], ["V", "4e", 0, 0, 0.199], ["Zn", "4e", 0, 0, 0.4012]], "relaxed_in": "r²SCAN", "starting_structure": "a calculated one from the Alexandria database", "slab": {"atoms": 10, "thickness_A": 10.5, "surface_cell": {"a": 3.51, "b": 3.72, "gamma": 90.0}}}, "values": {"mean_surface_energy_J_per_m2": 2.12, "work_function_eV": [4.66, 4.77], "mean_tensile_surface_stress_averaged_over_directions_N_per_m": 1.4, "outer_atoms_move_out_from_slab_middle_A": [{"V": -0.04}, {"Zn": -0.05}], "moment_within_spheres_of_topmost_atoms_μB": [{"V": 1.35}, {"V": 1.48}], "their_moment_within_spheres_in_the_crystal_μB": [{"V": 1.05}, {"V": 1.5}]}, "ground_state": {"method": "r²SCAN", "program": "dft", "energy_above_hull_meV_per_atom": 0, "magnetic_order": "antiferromagnetic"}, "notes_on_the_results": {"notes": ["The remaining notes are on the crystal's structure and ground state.", "In its magnetic order, a distortion strains the crystal by up to 2.9%, which is averaged out in the structure that is given."]}, "run_times": {"this_property": ["The learned potential PET-OMat, first guess at the structure, which DFT may not use (10 atoms): 11 s on 4 vCPUs (Intel Xeon).", "The learned potential PET-OMat, screening and relaxations of candidate slabs, 3 runs (at most 96 atoms): from 27 s (1 face) to 2.1 min (14 faces) on 16 vCPUs (AMD EPYC), summing to 3.3 min.", "r²SCAN relaxation in a fixed cell, 3 runs (spin-polarised, cell with vacuum): from 41 s (10 atoms, 110 k-points, 4 steps) to 7.6 min (50 atoms, 32 k-points, 7 steps) on 16 vCPUs (Intel Xeon), summing to 14 min.", "r²SCAN single point, 6 runs (spin-polarised): from 43 s (10 atoms, 240 k-points, cell with vacuum) to 10 min (50 atoms, 66 k-points, cell with vacuum) on 16 vCPUs (Intel Xeon), summing to 22 min.", "Together these used 10 vCPU-hours.", "These runs were for 3 cuts of its faces together."]}}